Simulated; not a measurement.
{"formula": "La2Au4Zn3Al", "space_group": "P-4m2", "property": "optical response and colour of a metal", "method": {"name": "r²SCAN", "program": "dft", "known_error": "In our tests on 21 metals, its reflectance near 633 nm missed the measured one by 4 percentage points in the median, but by 19 to 28 in copper, TiN and AuAl₂, and in an earlier test by 38 in VN."}, "notes": ["The spectrum is that of independent particles, without local fields or spin–orbit coupling. The free electrons' damping isn't calculated, but taken as 0.1 eV. The transitions between bands are smeared by 0.1 eV, and their lifetimes, which would smooth peaks and dips, are left out.", "A reflectance is a flat surface's at normal incidence, and the colour is that of its mirror reflection in daylight. They and ε are means over polarisations. The film is free-standing and has that mean ε, and the sunlight is AM1.5G. The sphere is far smaller than the wavelength, and a value for a range is a mean over photon energy.", "r²SCAN puts the filled d bands of Au too high, so any transitions from them begin too low, in a true metal by some tenths of an eV. r²SCAN misplaces the f levels of La, so the transitions from or to them are unreliable.", "The lowest plasmon is taken as the first energy at which ε₁ rises through zero with an ε₂ under 2, or under 5 if that zero is sharp. The strongest peak of energy loss can lie far higher. Over 8 eV ε₁ often grazes zero, so the plasmon can be many eV wide, and another zero could have counted. Its energy hasn't been tested against measurement."], "values": {"unscreened_plasma_energy_of_free_electrons_eV": 4.19, "least_unscreened_plasma_energy_over_polarisations_eV": 3.21, "polarisation_of_plasmon_and_onset": "across c", "lowest_plasmon_eV": 11.5, "interband_onset_eV": null, "reflectance_percent": {"450 nm": 60, "550 nm": 59, "633 nm": 65, "650 nm": 66}, "permittivity_at_633_nm": {"ε1": -9.4, "ε2": 14}, "interband_ε2": {"0.5 eV": 103, "0.75 eV": 66, "1 eV": 43, "1.25 eV": 25, "1.5 eV": 22, "2 eV": 13, "3 eV": 5.7, "5 eV": 8.0}, "plasmonic_quality_−ε1/ε2_at_633_nm": 0.68, "colour_CIELAB": {"L*": 82, "a*": 1, "b*": 1, "C*": 2}, "sunlight_absorbed_by_an_opaque_piece_percent": 33, "daylight_through_a_10_nm_film_percent": 31, "width_of_hyperbolic_range_eV": 0.0, "absorption_of_a_small_sphere_in_water_um2_per_um3": {"400 to 700 nm": 27, "700 to 1350 nm": 4.5}, "mean_interband_ε2_from_800_to_2500_nm": 48}, "structure": {"cell": {"a": 4.489, "c": 10.282}, "sites": [["La", "2g", 0, 0.5, 0.2489], ["Au", "1a", 0, 0, 0], ["Au", "1b", 0.5, 0.5, 0], ["Au", "2g", 0, 0.5, 0.6269], ["Zn", "1c", 0.5, 0.5, 0.5], ["Zn", "2g", 0, 0.5, 0.8724], ["Al", "1d", 0, 0, 0.5]], "relaxed_in": "r²SCAN", "starting_structure": "a calculated one from the Alexandria database"}, "ground_state": {"method": "r²SCAN", "program": "dft", "energy_above_hull_meV_per_atom": 14, "magnetic_order": "none"}, "notes_on_the_results": {"notes": ["The free electrons' plasma energy is 4.19 eV (4.6 across c and 3.2 along c). The plasmon is given for light polarised across c, where the crystal conducts best. That polarisation's ε₁ first rises through zero at 3.48 eV, but with an ε₂ of 6.3 that is too damped to count as a plasmon. The lowest zero that is sharp, or has little loss, is the plasmon at 11.50 eV.", "Up to 8 eV, the mean ε₂ of the transitions between bands has a local peak of 8.2 at 4.9 eV. For light polarised across c, the ε₂ of the transitions between bands is already over 1 at 0.3 eV, the lowest energy that is looked at, so no onset is given. A clear window, in which it stays under 1 just above the plasmon, is looked for only where the plasmon lies under 5 eV.", "Between 0.5 and 5 eV, a small sphere of it in water absorbs with its most prominent peak at 3.05 eV, where its cross-section for each volume is 56 μm² per μm³ and ε is −2.6 + 5.7i for the polarisation that absorbs most. The sphere's plasmon needs ε₁ near −3.5 and a small ε₂.", "From 4.20 eV to 5.05 eV, ε₁ is negative for one polarisation and positive for another, and that is the widest of several such stretches. But to count as hyperbolic it has to be larger in size than ε₂ in both, and no such range is 0.05 eV wide. Within that stretch it comes nearest at 4.87 eV, where ε is −2.1 + 7.6i across c and 2.6 + 9.5i along c."]}, "run_times": {"this_property": ["r²SCAN single point with independent-particle optics (10 atoms, 294 k-points, 147-point k-mesh for the optics, 157 bands, k·p interpolation between the k-points): 1.9 min on 4 vCPUs (AMD EPYC)."]}}